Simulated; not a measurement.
{"formula": "V6O5F19", "space_group": "P1", "property": "altermagnetism and spin splitting", "method": {"name": "r²SCAN+U+rVV10 (U = 1 eV on V)", "program": "dft", "known_error": "Its classing of a given order agreed with a second analysis for all 137 antiferromagnets in our tests, so it is as sure as the calculated order and structure."}, "notes": ["The remaining notes are on the crystal's structure and ground state.", "In our tests on five chlorides and bromides, the gap in r²SCAN with a U was up to 1.5 eV too narrow. We have tested no fluoride, whose gap may be several eV too narrow.", "r²SCAN+U+rVV10 can choose the wrong magnetic order, or give one to a crystal that really has none.", "A U can give moments to a compound with one d electron that really has none, as it does the metal SrVO₃, and VO₂, whose ions really pair."], "caution": "The crystal's structure or ground state is in some doubt; see the notes after the results.", "structure": {"cell": {"a": 5.505, "b": 5.507, "c": 12.138, "alpha": 76.91, "beta": 89.42, "gamma": 87.35}, "sites": [["V", "1a", 0, 0, 0], ["V", "1a", -0.0109, 0.5646, 0.6659], ["V", "1a", 0.4604, 0.0357, 0.6658], ["V", "1a", 0.458, 0.7139, 0.3335], ["V", "1a", 0.5542, 0.5077, 0.9999], ["V", "1a", 0.9579, 0.2144, 0.3334], ["O", "1a", 0.2624, 0.835, 0.6657], ["O", "1a", 0.2658, 0.5132, 0.3334], ["O", "1a", 0.7529, 0.7093, 0.9997], ["O", "1a", 0.764, 0.0153, 0.3332], ["O", "1a", 0.789, 0.2107, 1.0005], ["F", "1a", 0.0141, 0.9879, 0.8581], ["F", "1a", 0.0253, 0.3268, 0.191], ["F", "1a", 0.0226, 0.6704, 0.5212], ["F", "1a", 0.2524, 0.318, 0.6646], ["F", "1a", 0.251, 0.9956, 0.3352], ["F", "1a", 0.2731, 0.6791, -0.0008], ["F", "1a", 0.2622, 0.1664, 0], ["F", "1a", 0.5229, 0.4927, 0.8591], ["F", "1a", 0.519, 0.1609, 0.5239], ["F", "1a", 0.5183, 0.8332, 0.1909], ["F", "1a", 0.5144, 0.0222, 0.8077], ["F", "1a", 0.5213, 0.3542, 0.1409], ["F", "1a", 0.5241, 0.6855, 0.476], ["F", "1a", 0.7643, 0.3413, 0.6663], ["F", "1a", 0.7526, 0.4992, 0.3315], ["F", "1a", 0.7456, 0.8288, 0.6673], ["F", "1a", 1.0159, 0.8438, 0.1416], ["F", "1a", 1.027, 0.5218, 0.8105], ["F", "1a", 1.0194, 0.1904, 0.476]], "relaxed_in": "r²SCAN+U+rVV10 (U = 1 eV on V)", "starting_structure": "a calculated one from the Materials Project"}, "values": {"is_altermagnet": false, "largest_spin_moment_within_a_sphere_μB": 0.74}, "ground_state": {"method": "r²SCAN+U+rVV10", "program": "dft", "energy_above_hull_meV_per_atom": 19, "magnetic_order": "antiferromagnetic"}, "notes_on_the_results": {"notes": ["In the calculated order, spins are opposed in all of the V2–V2 pairs at 5.51 Å and in none at 7.61 Å. An element's sites are numbered as they come in the structure. The real crystal's pattern can be another.", "It isn't an altermagnet, since a translation takes one spin's atoms to the other's, which makes the two spins' bands the same at every k-point. None of the orders that were searched is one.", "The remaining notes are on the crystal's structure and ground state.", "The crystal's relaxation moved far from the starting structure."]}}